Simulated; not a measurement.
{"formula": "AuZn2", "space_group": "Cmcm", "property": "plasma frequency and Fermi velocity", "method": {"name": "r²SCAN", "program": "The DFT code and BoltzTraP2 26.3.1", "known_error": "In our tests on 28 metals, its plasma frequencies missed the measured ones by 13% in the median and were mostly too high, most of all in the magnets Fe and FeSn, at 1.7 and 2.6 times the measured."}, "notes": ["BoltzTraP2 interpolated the bands from 2621 irreducible k-points. The sums over the Fermi surface are at 300 K, without spin–orbit coupling. The plasma frequency is Drude's, unscreened. All electrons are taken to have one mean free path λ, which isn't calculated. Correlations that make electrons heavier are left out."], "caution": "The crystal's structure or ground state is in some doubt; see the notes after the results.", "structure": {"cell": {"a": 3.798, "b": 12.277, "c": 3.898}, "sites": [["Au", "4c", 0, 0.0963, 0.25], ["Zn", "4c", 0, 0.4242, 0.25], ["Zn", "4c", 0, 0.7502, 0.25]], "relaxed_in": "r²SCAN", "starting_structure": "a calculated one from the Alexandria database"}, "values": {"plasma_frequency_eV": 8.18, "rms_fermi_velocity_1e5_m_per_s": 12.9, "resistivity_times_mean_free_path_1e-16_ohm_m2": 9.84, "lowest_plasma_frequency_eV": 7.64, "highest_plasma_frequency_eV": 8.63, "resistivity_times_mean_free_path_along_best_axis_1e-16_ohm_m2": 9.25, "resistivity_times_mean_free_path_along_worst_axis_1e-16_ohm_m2": 10.6}, "ground_state": {"method": "r²SCAN", "program": "dft", "energy_above_hull_meV_per_atom": 20, "magnetic_order": "none"}, "notes_on_the_results": {"notes": ["The plasma frequency is 8.63 eV along a, 8.26 along c and 7.64 along b, with a root mean square of 8.18. On their own k-mesh, these sums have 0.23 states per eV and atom at the Fermi level.", "The resistivity times λ is 9.25 × 10⁻¹⁶ Ω m² along a, 9.74 along c and 10.6 along b, with a harmonic mean of 9.84.", "The remaining notes are on the crystal's structure and ground state.", "Another structure of this formula, one built by analogy with a form of Mg₂Au, in space group Pnma, lies 20 meV per atom below the crystal."]}, "run_times": {"this_property": ["r²SCAN single point with band energies, 4 runs (6 atoms, 480 k-points): from 27 s to 43 s (both of those: bands at 320 k-points) on 4 vCPUs (Intel Xeon), summing to 2.4 min.", "r²SCAN single point with band energies, 4 runs (6 atoms, 480 k-points): from 8 s (bands at 375 k-points) to 15 s (bands at 1,310 k-points) on 16 vCPUs (Intel Xeon), summing to 51 s.", "BoltzTraP2, band interpolation and Boltzmann transport, 4 runs (6 atoms, 4 bands): from 10 s (149 irreducible k-points) to 50 s (2,621 irreducible k-points) on 4 vCPUs (AMD EPYC), summing to 89 s.", "Together these used 29 vCPU-minutes."]}}